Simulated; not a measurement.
{"step": "cyclo[CCH2CH2CHCHCH2CH2CH]* → cyclo[CCH2CH2CCHCH2CH2CH]* + H*", "face": "Ir(211)", "about": "Part of a network of reactions for the thermal atomic layer deposition of Ir on itself. The slab was cut from the crystal at rev-vdW-DF2's lattice (a = 3.859 Å), and is 8.5 Å thick, with its lowest 50% of atoms held. It has (111) terraces three atoms wide, between (100) steps. In rev-vdW-DF2's tests of this slab with Cl, CO and an adatom, a finer k-mesh than the energies' moved an energy of adsorption by up to 0.008 eV (0.4%), a wider cell (where the site was the same) by 0.009 eV (0.5%), and more held layers by 0.02 eV (1.2%), where the percentages are of those energies' mean size.", "method": "Plane-wave PAW DFT in our DFT code. rev-vdW-DF2 made the structures and vibrations, from starts that learned potentials proposed, and r²SCAN+rVV10, optB88-vdW and RPBE are single points on those structures. optB88-vdW is close kin to rev-vdW-DF2, so their agreement shows little, and RPBE has no dispersion, so it binds large fragments too weakly. A star marks what is adsorbed. Each fragment is alone in its cell on a clean face, where a film that grows is crowded and rough. Energies are electronic, with no zero-point energy unless they say so. The slab is Ir72, with its lowest 36 atoms held, in a cell of 1.09 nm² by 25 Å, with a dipole correction. Its k-mesh is 2×2 shifted for structures and 3×3 shifted for energies, which are extrapolated from a Gaussian smearing of 0.2 eV. Each energy had a search for lower electronic states. rev-vdW-DF2's also tested for a magnet, and the other methods have spin only where it found one. Wavenumbers are with the slab held still, so by the reduced mass the stretch of a bond to one of its atoms is too low, by up to about half where that atom is much the lighter. Reactants and products are each at their lowest found, and apart, from runs that aren't among those timed here. Atoms count as bonded within 1.22 times the sum of their covalent radii plus 0.1 Å, and hollows of different stacking aren't told apart.", "search": "The learned potential PET-MAD began 18 scans and 40 guesses with the bonds half made, and refined the lowest, which it also tried at 24 other places. Another learned potential climbed from 32 copies of the lowest tops. DFT tried 2 of the lowest paths, and a lower one may exist. Moves between sites and conformers are taken to be faster than the step. One calculator jumped between all these structures, which is the likely cause of any warning on its trajectory's energy.", "known_errors": ["Against 15 barriers of small molecules on Ru, Rh, Ir and NiAl, derived from measurements (three are those of functionals that match molecular beams, one of them RPBE), the mean absolute error was 0.41 eV (46% of the mean size) in rev-vdW-DF2, 0.50 (55%) in r²SCAN+rVV10, 0.35 (39%) in optB88-vdW and 0.16 (18%) in RPBE. On average rev-vdW-DF2 put the 7 from the gas 0.56 eV (77%) too low, the 5 splittings on the surface 0.29 eV (31%) too low and the 3 recombinations 0.28 eV (22%) too high. In rev-vdW-DF2, 29 differences between them of over 0.2 eV (0.87 on average) were 58% off, and 86% had the right sign. So rev-vdW-DF2 missed our pass mark (0.2 eV and 25%, with differences under 50% off and 85% right in sign). RPBE met it. Trends between faces are barely tested. No measured case had a halogen, a precursor or a large ligand, or was on Mo or a silicide.", "A random 162 steps were searched again on PET-MAD alone, about three times as hard and from another seed. In rev-vdW-DF2 its top was over 0.1 eV lower (about 14% of a typical barrier) in 24, and that much higher in 11. Only 10 of the lower ones were converged saddles that lead to the products, and those were at most 0.5 eV lower.", "As a test of the program alone, VASP made r²SCAN+rVV10 single points on the same structures for 1099 steps of smaller fragments without spin. Its barriers differed from our DFT code's by a mean 0.004 eV (0.6% of their mean size), and by at most 0.03."], "outcome": "The top is a saddle that was converged on DFT's forces, with a negative curvature along its mode. DFT relaxations from its two sides gave the structures before and after it. Those could stop at 0.05 eV/Å, so either may be a shelf and no true minimum.", "top_above_the_reactants_eV": {"rev-vdW-DF2": 0.25, "r²SCAN+rVV10": 0.33, "optB88-vdW": 0.3, "RPBE": 0.38, "range": "0.13 eV, 41% of their mean size (0.08 eV without RPBE)"}, "reaction_energy_eV": {"rev-vdW-DF2": -0.38, "r²SCAN+rVV10": -0.35, "optB88-vdW": -0.34, "RPBE": -0.25, "range": "0.13 eV, 39% of their mean size (0.04 eV without RPBE)", "signs": "agree"}, "rates": {"about": "By transition-state theory, at kT/h over the highest in free energy of the top and the two sides, with no tunnelling, diffusion or count of equivalent paths. Where two fragments meet, a constant is per site, and is to be multiplied by both coverages. The adsorbate's atoms vibrate harmonically on a rigid slab, with imaginary modes and those under 50 cm⁻¹ raised to that, which understates the entropy of what is loosely bound.", "°C": [200, 300, 400], "forward": {"rev-vdW-DF2_zero_point_change_to_the_top_eV": -0.13, "rev-vdW-DF2_prefactor_over_the_top_at_300_°C_per_s": "3.1e+12", "log10_rate_constant_per_s": {"rev-vdW-DF2": [11.1, 11.4, 11.6], "r²SCAN+rVV10": [10.2, 10.7, 11.0], "optB88-vdW": [10.6, 11.0, 11.3], "RPBE": [9.7, 10.2, 10.6], "range": [1.4, 1.2, 1.0], "range_without_RPBE": [0.9, 0.7, 0.6]}}, "backward": {"rev-vdW-DF2_zero_point_change_to_the_top_eV": 0.0, "rev-vdW-DF2_prefactor_over_the_top_at_300_°C_per_s": "8.4e+12", "log10_rate_constant_per_s": {"rev-vdW-DF2": [6.2, 7.4, 8.2], "r²SCAN+rVV10": [5.6, 6.9, 7.8], "optB88-vdW": [6.1, 7.3, 8.2], "RPBE": [6.1, 7.4, 8.2], "range": [0.6, 0.5, 0.4], "range_without_RPBE": [0.6, 0.5, 0.4]}}}, "in_rev-vdW-DF2": {"apart": {"cyclo[CCH2CH2CHCHCH2CH2CH]*": "C to 2 Ir (×2); C to 1 Ir (×2); H to 1 Ir", "cyclo[CCH2CH2CCHCH2CH2CH]*": "C to 2 Ir (×2); C to 1 Ir (×2)", "H*": "H to 2 Ir"}, "along_the_path": {"before": {"eV_against_the_top_on_the_structures_mesh": -0.24, "parting_C12–H13_Å": 1.15, "bonded": "C to 2 Ir (×2); C to 1 Ir (×2)"}, "top": {"eV_against_the_top_on_the_structures_mesh": 0.0, "parting_C12–H13_Å": 1.55, "bonded": "C to 2 Ir (×2); C to 1 Ir (×2); H to 1 Ir"}, "after": {"eV_against_the_top_on_the_structures_mesh": -0.62, "parting_C12–H13_Å": 2.82, "bonded": "C to 2 Ir (×2); C to 1 Ir (×2); H to 2 Ir"}}, "at_the_top": {"bonds_to_the_slab_Å": {"C1–Ir(s)": [2.08, 2.13], "C2–Ir(s)": [2.13], "C10–Ir(s)": [2.15], "C12–Ir(s)": [2.14, 2.16], "H13–Ir(s)": [1.67]}, "own_bonds_Å": {"C1–C2": 1.49, "C2–C4": 1.54, "C4–C7": 1.54, "C7–C10": 1.52, "C10–C12": 1.44, "C12–C14": 1.53, "C1–C17": 1.53, "C14–C17": 1.55}, "bader_charge_e": -0.29, "bader_charges_e": {"C1": -0.21, "C2": -0.1, "C4": 0.04, "C7": 0.04, "C10": -0.08, "C12": -0.21, "C14": 0.05, "C17": 0.04}, "work_function_eV": {"clean": 5.53, "with_it": 4.48}, "d_band_centre_of_the_bonded_atoms_when_clean_eV": -2.0, "largest_move_of_a_slab_atom_Å": 0.15, "wavenumbers_cm-1": "809i 102 157 161 189 212 264 270 341 346 406 448 499 538 551 570 646 655 768 777 807 842 871 904 938 967 970 984 1021 1076 1100 1151 1160 1182 1188 1241 1254 1263 1282 1305 1324 1374 1396 1410 1422 1441 1898 2833 2884 2888 2897 2921 2942 2944 2966 2992 3009", "structure_Å": "C1 0.00 0.00 1.28; C2 -0.46 1.27 1.89; H3 -1.52 1.22 2.22; C4 0.40 1.78 3.06; H5 -0.07 2.70 3.46; H6 0.32 1.03 3.86; C7 1.88 2.10 2.78; H8 1.94 3.12 2.36; H9 2.41 2.16 3.76; C10 2.70 1.23 1.84; H11 3.62 1.73 1.52; C12 2.68 -0.20 1.73; H13 4.13 -0.73 1.71; C14 1.83 -1.05 2.68; H15 2.28 -2.05 2.80; H16 1.83 -0.58 3.68; C17 0.39 -1.20 2.14; H18 -0.34 -1.34 2.96; H19 0.34 -2.12 1.52; Ir(s) -0.83 -0.21 -0.62; Ir(s) 1.63 0.64 0.07; Ir(s) -0.51 2.38 0.08; Ir(s) 3.79 -1.12 0.13"}}, "run_times": ["a search for a fragment's poses with the learned potential PET-MAD (91 atoms): 522 s on 16 vCPUs (AMD EPYC).", "a search for a step's saddles with the learned potential PET-MAD (91 atoms): 985 s on 16 vCPUs (Intel Xeon).", "rev-vdW-DF2 search for a saddle and its ends in our DFT code, with the learned potential PET-MAD choosing the steps (91 atoms): 529 s on 16 vCPUs (AMD EPYC).", "rev-vdW-DF2 relaxation of a slab in our DFT code (72 atoms): 37 s on 16 vCPUs (AMD EPYC).", "rev-vdW-DF2 single point on a slab in our DFT code, with a search for lower electronic states, 3 runs (72 to 91 atoms): 23 to 1,071 s each on 16 vCPUs (AMD EPYC, Intel Xeon).", "r²SCAN+rVV10 single point on a slab in our DFT code, with a search for lower electronic states, 2 runs (72 to 91 atoms): 120 to 949 s each on 16 vCPUs (AMD EPYC, Intel Xeon).", "optB88-vdW single point on a slab in our DFT code, with a search for lower electronic states, 2 runs (72 to 91 atoms): 48 to 70 s each on 16 vCPUs (AMD EPYC).", "RPBE single point on a slab in our DFT code, with a search for lower electronic states, 2 runs (72 to 91 atoms): 37 to 47 s each on 16 vCPUs (AMD EPYC).", "searches for saddles and their ends with a learned potential, and not DFT (91 atoms): 15 s on one shared H100.", "rev-vdW-DF2 force constants of an adsorbate by finite differences in our DFT code, 4 runs (91 atoms): 485 to 1,797 s each on 16 vCPUs (AMD EPYC, Intel Xeon)."]}